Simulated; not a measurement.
{"formula": "Y2NiRu", "space_group": "Fm-3m", "property": "optical response and colour of a metal", "method": {"name": "r²SCAN", "program": "dft", "known_error": "In our tests on 21 metals, its reflectance near 633 nm missed the measured one by 4 percentage points in the median, but by 19 to 28 in copper, TiN and AuAl₂, and in an earlier test by 38 in VN."}, "notes": ["The spectrum is that of independent particles, without local fields or spin–orbit coupling. The free electrons' damping isn't calculated, but taken as 0.1 eV. The transitions between bands are smeared by 0.1 eV, and their lifetimes, which would smooth peaks and dips, are left out.", "A reflectance is a flat surface's at normal incidence, and the colour is that of its mirror reflection in daylight. They and ε are means over polarisations. The film is free-standing and has that mean ε, and the sunlight is AM1.5G. The sphere is far smaller than the wavelength, and a value for a range is a mean over photon energy. The dip is the lowest clear local minimum from 390 to 750 nm, and its place is only rough.", "These are the figures of the magnetic order that is given, and can change much with that order. The plasma energy and colour can be far off if the moments are false.", "The lowest plasmon is taken as the first energy at which ε₁ rises through zero with an ε₂ under 2, or under 5 if that zero is sharp. The strongest peak of energy loss can lie far higher. Over 8 eV ε₁ often grazes zero, so the plasmon can be many eV wide, and another zero could have counted. Its energy hasn't been tested against measurement.", "The remaining notes are on the crystal's structure and ground state.", "r²SCAN can give a metal moments that are too large, or that the real one lacks, and can choose the wrong order."], "caution": "The crystal's structure or ground state is in some doubt; see the notes after the results.", "values": {"unscreened_plasma_energy_of_free_electrons_eV": 4.12, "lowest_plasmon_eV": 10.93, "interband_onset_eV": null, "reflectance_percent": {"450 nm": 41, "550 nm": 44, "633 nm": 50, "650 nm": 52}, "permittivity_at_633_nm": {"ε1": -2.6, "ε2": 12}, "dip_in_reflectance": {"wavelength_nm": 450, "reflectance_percent": 41}, "interband_ε2": {"0.5 eV": 74, "0.75 eV": 60, "1 eV": 47, "1.25 eV": 27, "1.5 eV": 17, "2 eV": 12, "3 eV": 13, "5 eV": 8.9}, "plasmonic_quality_−ε1/ε2_at_633_nm": 0.21, "colour_CIELAB": {"L*": 73, "a*": 3, "b*": 3, "C*": 4}, "sunlight_absorbed_by_an_opaque_piece_percent": 42, "daylight_through_a_10_nm_film_percent": 36, "absorption_of_a_small_sphere_in_water_um2_per_um3": {"400 to 700 nm": 19, "700 to 1350 nm": 6.0}, "mean_interband_ε2_from_800_to_2500_nm": 43}, "structure": {"cell": {"a": 6.778}, "sites": [["Y", "8c", 0.25, 0.25, 0.25], ["Ni", "4a", 0, 0, 0], ["Ru", "4b", 0.5, 0.5, 0.5]], "relaxed_in": "r²SCAN", "starting_structure": "a calculated one from the Open Quantum Materials Database"}, "ground_state": {"method": "r²SCAN", "program": "dft", "energy_above_hull_meV_per_atom": 13, "magnetic_order": "ferromagnetic", "kind_of_order_is_decided_in_this_method": false}, "notes_on_the_results": {"notes": ["The mean ε₁ first rises through zero at 2.15 eV, but with an ε₂ of 12 that is too damped to count as a plasmon. The lowest zero that is sharp, or has little loss, is the plasmon at 10.93 eV.", "Up to 8 eV, the mean ε₂ of the transitions between bands has local peaks of 75 at 0.5 eV and 11 at 5.4 eV. It is already over 1 at 0.3 eV, the lowest energy that is looked at, so no onset is given. A clear window, in which it stays under 1 just above the plasmon, is looked for only where the plasmon lies under 5 eV.", "The absorption of a small sphere of it in water has no strong, clear peak between 0.5 and 5 eV, but rises to 52 μm² per μm³ by 5 eV. The sphere's plasmon needs ε₁ near −3.5 and a small ε₂.", "The remaining notes are on the crystal's structure and ground state.", "The crystal lies 13 meV per atom above another structure of this formula, one from OQMD in space group P4/mmm.", "The magnetic order is undecided, since the lowest states are too close to rank with confidence."]}, "run_times": {"this_property": ["r²SCAN single point with independent-particle optics (4 atoms, 14×14×14 k-mesh, 74 bands, k·p interpolation between the k-points, spin-polarised): 69 s on 4 vCPUs (AMD EPYC)."]}}